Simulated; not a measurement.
{"material": "amorphous In₇₉Zn₂₁ oxide", "family": "amorphous oxide semiconductors", "design": {"base": "In", "second": "Zn", "second_percent": 21, "third": null, "third_percent": 0, "fourth": null, "fourth_percent": 0}, "nominal_atomic_percent": {"In": 32.99, "O": 58.25, "Zn": 8.77}, "method": "The learned potential PET-MAD-S 1.6 cooled 6 melts of about 102 atoms (starting temperature 3200 to 3900 K) at 71 to 85 K/ps, with its pressure corrected to DFT's, to 45% of their starting temperature, and then to 300 K in a few ps. r²SCAN+rVV10 then relaxed each glass's atoms and volume at 0 K. Springs kept the hot anions from pairing. So fast a quench leaves more disorder than a real glass has, and the composition may really crystallise or unmix. VASP then calculated the cells in r²SCAN+rVV10 at one k-point, without spin. A cell counts as relaxed if no force is over 0.15 eV/Å. A learned potential proposes how the ions follow a strain or a field, and directions in which it slides are pinned. That can leave one cell's modulus a fifth too high. The moduli are Voigt's averages, an upper bound. Neighbours are counted within 1.32 times the cation's usual distance to its three nearest anions, and their means are over the cations. The mean bond length averages each kind of bond's median. The formation energy is from the elements' crystals and molecules, whose runs had their own cutoff and k-meshes, with no correction. The electrons' responses are plain r²SCAN's. ε∞ is from our DFT code, by perturbation theory on a 3×3×3 mesh, with the cells as VASP had relaxed them. The ions' part of κ is VASP's, with Born charges from a finite field at one k-point. The spectrum is VASP's, of independent electrons on a 3×3×3 mesh, with the empty bands raised by HSE06's shift. Tauc's line is fitted where α is 30,000 to 200,000 per cm, and no gap is given where it ends well below the cells' lowest transitions. The index is at 633 nm, from our DFT code's ε∞, with that spectrum's dispersion.", "check_against_measurements": {"summary": "Against measurements on dense films and bulk glasses of oxides and oxynitrides, this method's mean error, and its root-mean-square error in a change, were: density 1% low and 5% (45 cases); Young's modulus 18% low and 21% (29 cases); index 1% high and 3% (34 cases); dielectric constant κ 3% low and 37% (76 cases); Tauc gap 13% low and 23% (31 cases, and 1 with no value). Over amorphous materials of all sorts, they were 1% high and 2% for 50 bond lengths, and 1% high and 13% for 53 coordination numbers. No formation energy or thermal conductivity was compared. Those cases had ε∞ from VASP's finite field at one k-point, so the index and κ with our DFT code's ε∞ haven't been compared with measurements.", "properties": {"density": {"bar": "met", "least_change_taken_as_resolved": "12%"}, "Young's modulus": {"bar": "missed, with an error in a change of 21% (23% among films), against a bar of 11% and 64% for predicting no change", "least_change_taken_as_resolved": "26%"}, "refractive index": {"bar": "missed, with an error in a change of 4.1% among films, against a bar of 3.5% and 19% for predicting no change", "least_change_taken_as_resolved": "7%"}, "dielectric constant κ": {"bar": "missed, with an error in a change of 37% (45% among films), against a bar of 15% and 90% for predicting no change", "least_change_taken_as_resolved": "57%"}, "mean bond length": {"bar": "missed, with an error in a change of 2.7% among films, against a bar of 2% and 22% for predicting no change", "least_change_taken_as_resolved": "4%"}, "mean coordination number": {"bar": "missed, with an error in a change of 13% (15% among films), against a bar of 10% and 69% for predicting no change", "least_change_taken_as_resolved": "17%"}}}, "density_g_per_cm3": {"mean": 6.768, "standard_error": 0.026, "cells": 6}, "youngs_modulus_gpa": {"mean": 117.357, "standard_error": 2.32, "cells": 6}, "refractive_index": {"mean": 2.227, "standard_error": 0.004, "cells": 4}, "static_dielectric_constant": {"mean": 15.167, "standard_error": 0.652, "cells": 4}, "mean_coordination": {"mean": 5.391, "standard_error": 0.019, "cells": 6}, "mean_bond_length_angstrom": {"mean": 2.14, "standard_error": 0.001, "cells": 6}, "formation_energy_ev_per_atom": {"mean": -1.744, "standard_error": 0.004, "cells": 6}, "reuss_lower_bound_on_youngs_modulus_gpa": 111.198, "neighbours": {"In": {"O": {"number": 5.668, "median_distance_angstrom": 2.167}}, "O": {"In": {"number": 3.207, "median_distance_angstrom": 2.167}, "Zn": {"number": 0.658, "median_distance_angstrom": 2.006}}, "Zn": {"O": {"number": 4.352, "median_distance_angstrom": 2.006}}}, "notes_on_the_results": {"remarks": ["HSE06's highest filled and lowest empty levels at Γ, which may be a defect's, lie 1.99, 1.92, 1.99, 2.06 eV apart in the cells. It puts the six levels on each side of the gap 1.11 eV further apart, on average, than r²SCAN does.", "No Tauc gap is given, since the fitted line ends below the cells' lowest transitions.", "The cells' own indices are 2.238, 2.230, 2.218, 2.223, and those cells' mean density is 6.751 g/cm³.", "These cells' mean spectrum absorbs at the index's wavelength (α is about 1,000 cm⁻¹), so that figure is the real part."]}, "run_times": ["melt and quench on the learned potential PET-MAD-S 1.6, 6 runs (98 to 103 atoms): 6,493 to 7,800 s each on 4 vCPUs (AMD EPYC, Intel Xeon).", "r²SCAN response to a field in our DFT code, 4 runs (103 atoms): 28 to 35 s each on one H100."]}